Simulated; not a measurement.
{"formula": "Sc3Te", "space_group": "P4/mmm", "property": "electric field gradients and quadrupole couplings", "method": {"name": "r²SCAN", "program": "dft", "known_error": "In our tests on 74 crystals, none a known magnet or with a U, 83 quadrupole couplings lay typically 10% from the measured ones, but small ones can be far off, and in four salts with nearly degenerate d orbitals Fe's Mössbauer splittings were mostly 1.6 to 3 times too large."}, "notes": ["The gradients are for atoms at rest. Vzz is the tensor's principal value of largest size. A coupling is the size of eQVzz/h, for the isotope's tabulated quadrupole moment Q (Stone, IAEA, INDC(NDS)-0833, 2021). A site's number counts its element's sites in the structure's order.", "Spin–orbit coupling is left out, which can move the gradients at and beside Te. In our tests it moved some heavy elements' by next to nothing, and Bi's in Bi₂Se₃ by over half.", "The gradients are those of the magnetic state, whose order, uneven filling of the orbitals or slight distortion can give a site a gradient or an asymmetry that the structure's symmetry forbids. Where it makes a site's atoms differ, the largest is given. An NQR line leaves out the hyperfine field of that order, which would split it."], "caution": "Some of these results are doubtful; see the notes after them.", "values": {"sites": {"Sc1": {"Vzz_1e21_V_per_m2": 5.9, "asymmetry": 0.0, "Vzz_axis": "along c (towards a neighbouring Te)", "isotope": "45Sc", "quadrupole_coupling_size_MHz": 31.4, "highest_NQR_line_MHz": 6.73}, "Sc2": {"Vzz_1e21_V_per_m2": -2.36, "asymmetry": 0.0, "Vzz_axis": "along c (towards a neighbouring Sc)", "isotope": "45Sc", "quadrupole_coupling_size_MHz": 12.5, "highest_NQR_line_MHz": 2.69}, "Te": {"Vzz_1e21_V_per_m2": 15.1, "asymmetry": 0.0}}}, "structure": {"cell": {"a": 3.794, "c": 6.499}, "sites": [["Sc", "1a", 0, 0, 0], ["Sc", "2h", 0.5, 0.5, 0.2559], ["Te", "1b", 0, 0, 0.5]], "relaxed_in": "r²SCAN", "starting_structure": "a calculated one from the Alexandria database"}, "ground_state": {"method": "r²SCAN", "program": "dft", "energy_above_hull_meV_per_atom": 113, "magnetic_order": "ferrimagnetic", "kind_of_order_is_decided_in_this_method": false}, "notes_on_the_results": {"notes": ["At Te, a coarser mesh of k-points may change the gradient by up to a quarter, or by 0.04 × 10²¹ V/m² where it is small.", "The remaining notes are on the crystal's structure and ground state.", "Another structure of this formula, one from Alexandria in space group Cmcm, lies 93 meV per atom below the crystal.", "The magnetic order is undecided, since the lowest states are too close to rank with confidence. DFT often gives a metal weak moments that the real one lacks, so this one's may not be real."]}, "run_times": {"this_property": ["r²SCAN single point with electric field gradients, 2 runs (4 atoms, spin-polarised): 37 s (4,050 k-points) and 83 s (10,584 k-points) on 16 vCPUs (Intel Xeon)."]}}